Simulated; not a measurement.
{"formula": "TmBi2O4Cl", "space_group": "P4/mmm", "property": "surface energy and band edges", "of": {"face": "(1 0 2)", "termination": "O, with O at 0.29 Å and Bi at 0.72 Å beneath it as cut"}, "method": {"name": "r²SCAN on a slab, with HSE06 for the band edges that are marked so", "program": "our DFT code", "known_error": "In our tests on ten faces, ionisation energies were on average 0.4 eV off in HSE06 and 0.8 in r²SCAN, and up to 1.1 and 1.7 too low (MgO), and seven faces' affinities 0.3 and 0.4 eV off on average, and up to 0.9 and 1.2; the surface energy is untested."}, "notes": ["The cut breaks 8.9 Bi–Cl (3.37 Å), 4.4 Bi–O (2.22 Å) and 4.4 Tm–O (2.34 Å) bonds per nm², for the two new faces together.", "The band edges leave out the 4f levels of Tm, which may really lie in the gap and set the ionisation energy or the affinity.", "The slab is bare and stoichiometric. A learned potential (PET-OMat) chose its cut and starting positions, from which r²SCAN relaxed it, with its middle held. A reconstruction may have been missed.", "The remaining notes are on the crystal's structure and ground state.", "Tm is calculated as trivalent, with its 4f electrons held in the core, so their moment and levels are left out. Its PAW file is pslibrary's, regenerated with an added f projector that was set by agreement with VASP.", "Tm's empty 4f level may really lie below the conduction band, and narrow the gap.", "The gap in r²SCAN is typically 20 to 30% too narrow, by our tests.", "With spin–orbit coupling a gap in r²SCAN is usually too narrow, so it needn't be nearer the real one than the gap without.", "The ground state's values with spin–orbit coupling are our DFT code's without it, plus the changes that VASP finds in r²SCAN, since our DFT code can't add it with our PAW files that hold 4f electrons in the core."], "caution": "Some of these results are doubtful; see the notes after them.", "values": {"surface_energy_J_per_m2": 0.61, "ionisation_energy_eV": 6.02, "electron_affinity_eV": 4.08, "ionisation_energy_hse06_eV": 6.42, "electron_affinity_hse06_eV": 3.95, "gap_at_face_eV": 1.94, "tensile_surface_stress_averaged_over_directions_N_per_m": 1.2, "outer_atoms_move_out_from_slab_middle_A": {"O": -0.24}}, "structure": {"cell": {"a": 3.83, "c": 8.946}, "sites": [["Tm", "1a", 0, 0, 0], ["Bi", "2h", 0.5, 0.5, 0.2756], ["O", "4i", 0, 0.5, 0.1502], ["Cl", "1b", 0, 0, 0.5]], "relaxed_in": "r²SCAN", "starting_structure": "a measured one from the Crystallography Open Database", "slab": {"atoms": 48, "thickness_A": 17.5, "surface_cell": {"a": 3.83, "b": 11.78, "gamma": 90.0}}}, "ground_state": {"method": "r²SCAN", "program": "our DFT code", "energy_above_hull_meV_per_atom": 0, "magnetic_order_without_4f_moments": "none"}, "notes_on_the_results": {"notes": ["The surface stress isn't converged with thickness: a thinner slab gives 0.8 N/m.", "The values leave out spin–orbit coupling, which takes the crystal's gap from 1.94 to 1.78 eV, and can move both band edges.", "The remaining notes are on the crystal's structure and ground state.", "The ground state's band edges weren't searched for again with spin–orbit coupling, so its gap with that may be too wide."]}, "run_times": {"this_property": ["The learned potential PET-OMat, first guess at the structure, which DFT may not use (8 atoms): 8 s on 4 vCPUs (AMD EPYC).", "The learned potential PET-OMat, screening and relaxations of candidate slabs, 3 runs (at most 128 atoms): from 95 s (1 face) to 6.5 min (13 faces) on 16 vCPUs (AMD EPYC), summing to 10 min.", "Our DFT code, r²SCAN relaxation in a fixed cell, 6 runs (cell with vacuum): from 12 s (48 atoms, 9 k-points, 2 steps) to 63 s (72 atoms, 6 k-points, 8 steps) on 16 vCPUs (AMD EPYC), summing to 3.1 min.", "Our DFT code, r²SCAN single point, 8 runs: from 9 s (16 atoms, 48 k-points) to 53 s (32 atoms, 12 k-points, cell with vacuum) on 4 vCPUs (AMD EPYC), summing to 3.7 min.", "Our DFT code, r²SCAN single point, 3 runs (cell with vacuum): from 22 s (48 atoms, 12 k-points) to 42 s (72 atoms, 8 k-points) on 16 vCPUs (AMD EPYC), summing to 88 s.", "Our DFT code, r²SCAN single point with band energies, 3 runs (cell with vacuum): from 32 s (48 atoms, 16 k-points, bands at 17 k-points) to 72 s (72 atoms, 8 k-points, bands at 18 k-points) on 16 vCPUs (AMD EPYC), summing to 2.4 min.", "Our DFT code, r²SCAN single point with band energies, 2 runs (8 atoms, bands at 1 k-point): 7 s (72 k-points) and 7 s (64 k-points) on 4 vCPUs (AMD EPYC).", "Our DFT code, HSE06 single point with band energies (8 atoms, 72 k-points, bands at 2 k-points): 30 s on 16 vCPUs (AMD EPYC).", "Our DFT code, HSE06 single point, 2 runs (32 atoms, cell with vacuum): 2.1 min (9 k-points) and 17 min (8 k-points) on 16 vCPUs (AMD EPYC).", "Together these used 10 vCPU-hours.", "These runs were for 3 cuts of its faces together."]}}